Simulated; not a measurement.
{"formula": "TiNbPt2", "space_group": "Cmmm", "property": "relaxed structure and formation energy", "method": {"name": "r²SCAN", "program": "dft", "known_error": "On alloys and other crystals with few anions or none in our tests, it missed measured formation enthalpies by 0.05 eV per atom and volumes by 1.5% on average. Its competing phases and elements may have used any of our builds. Put on one zero, their energies agreed within 0.13 meV per atom in nine of ten, but about one magnetic run in fifty ended in another state."}, "notes": ["A learned potential took the relaxation's first steps, and DFT finished it. No distortion of lower symmetry was looked for, except any that an order of spins or orbitals brings, so the crystal may be unstable against one.", "The values with spin–orbit coupling rest on a further run, with no atom moved and the spins started along c. All the others leave it out.", "The hull is built from a list of measured and predicted phases of these elements, in the same method. Most of those were relaxed by a learned potential and then loosely by DFT, which in a few left the potential's cell as it was.", "In our tests the cohesive energies of 22 transition metals missed by 0.4 eV per atom on average, and a compound carries its elements' errors in proportion.", "The states at the Fermi level are averaged over about 0.1 eV.", "The formation energy is relative to ω-Ti (lower in r²SCAN than its usual form), bcc Nb and fcc Pt.", "Our list of phases has no other structure of this formula, so none was compared.", "r²SCAN can give a metal moments that are too large, or that the real one lacks, and can choose the wrong order."], "structure": {"cell": {"a": 5.6, "b": 8.035, "c": 2.805}, "sites": [["Ti", "2a", 0, 0, 0], ["Nb", "2b", 0.5, 0, 0], ["Pt", "4f", 0.25, 0.25, 0.5]], "relaxed_in": "r²SCAN", "before_relaxation": {"source": "a calculated one from the Alexandria database", "space_group": "Cmmm", "cell": {"a": 5.613, "b": 8.071, "c": 2.829}, "sites": [["Ti", "2a", 0, 0, 0], ["Nb", "2b", 0.5, 0, 0], ["Pt", "4f", 0.25, 0.25, 0.5]]}}, "values": {"formation_energy_eV_per_atom": -0.827, "energy_above_hull_meV_per_atom": 31, "cohesive_energy_eV_per_atom": 6.45, "band_gap_eV": 0.0, "states_at_fermi_level_per_eV_per_atom": 0.58, "unenhanced_sommerfeld_coefficient_mJ_per_K2_per_mol_of_atoms": 1.36, "density_g_per_cm3": 13.97, "volume_Å3_per_atom": 15.78, "magnetic_order": "antiferromagnetic", "kind_of_order_is_decided_in_this_method": true, "net_moment_μB_per_formula_unit": 0.0, "formation_energy_with_spin_orbit_eV_per_atom": -0.82, "band_gap_with_spin_orbit_eV": 0.0, "states_at_fermi_level_with_spin_orbit_per_eV_per_atom": 0.56, "dimensions_of_bonding": 3, "is_polar": false, "nearest_neighbours_Å": {"Pt–Pt": 2.8, "Ti–Nb": 2.8}, "neighbours": {"Ti": "2 Nb at 2.80 Å, 2 Ti at 2.80 Å and 8 Pt at 2.82 Å [cuboctahedron]", "Nb": "2 Ti at 2.80 Å, 2 Nb at 2.80 Å and 8 Pt at 2.82 Å [cuboctahedron]", "Pt": "4 Pt at 2.80 Å, 4 Ti at 2.82 Å and 4 Nb at 2.82 Å [cuboctahedron]"}, "lowest_mixture_of_other_formulas": [{"formula": "NbPt", "space_group": "P4/mmm", "share_of_atoms": 0.5, "formation_energy_eV_per_atom": -0.71, "structure_is_by_analogy": true}, {"formula": "TiPt", "space_group": "P2_1/m", "share_of_atoms": 0.5, "formation_energy_eV_per_atom": -1.005, "structure_is_by_analogy": true}], "energy_above_that_mixture_meV_per_atom": 31}, "run_times": {"relaxation_and_ground_state": ["The learned potential PET-MAD, first guess at the structure, which DFT may not use (4 atoms): 13 s on 4 vCPUs (Intel Xeon).", "r²SCAN single point, 7 runs: from 9 s (4 atoms, 128 k-points, spin-polarised) to 53 s (8 atoms, 270 k-points, spin-polarised, light settings) on 4 vCPUs (Intel Xeon), summing to 2.2 min.", "r²SCAN single point, 2 runs (8 atoms, spin-polarised): 18 s (320 k-points, light settings) and 61 s (1,728 k-points) on 16 vCPUs (Intel Xeon).", "r²SCAN relaxation, 5 runs (spin-polarised): from 11 s (4 atoms, 600 k-points, 5 steps) to 68 s (8 atoms, 1,728 k-points, 4 steps) on 16 vCPUs, summing to 3.3 min.", "r²SCAN single point, 2 runs (8 atoms, 300 k-points, spin-polarised, light settings): 38 to 62 s each on 4 vCPUs (Intel Xeon).", "r²SCAN single point with band energies (8 atoms, 1,728 k-points, bands at 486 k-points, spin-polarised): 92 s on 16 vCPUs (Intel Xeon).", "r²SCAN single point with density of states (8 atoms, 150 k-points, 1,200-point k-mesh for the density of states, spin-polarised): 12 s on 16 vCPUs (AMD EPYC).", "r²SCAN+SOC single point with density of states (8 atoms, 150 k-points, 1,200-point k-mesh for the density of states): 1.7 min on 16 vCPUs (Intel Xeon).", "Together these used 2.4 vCPU-hours."]}}